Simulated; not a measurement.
{"formula": "Cd5(BO3)3Cl", "space_group": "Cm", "property": "refractive index and optical absorption", "method": {"name": "r²SCAN by independent particles, moved to HSE06's gap, without excitons, local fields, phonons or spin–orbit coupling", "program": "dft", "known_error": "In our tests on 54 crystals with direct gaps over 1.2 eV, it missed the refractive index measured below the gap by 3% on average, while Abbe numbers were about a quarter too high, and absorption near the edge was often only half the measured."}, "notes": ["The onsets share the error of HSE06's gap. In our tests on 31 oxides and halides of Zn, Cd, Ga, In, Ge, Sn or Sb, HSE06's gap was nearly always narrower than the measured one, by 0.55 eV on average.", "The remaining notes are on the crystal's structure and ground state.", "The gap of an oxide of Zn, Cd, In or tetravalent Sn in r²SCAN is often half the real one."], "structure": {"cell": {"a": 8.208, "b": 16.065, "c": 3.487, "beta": 99.17}, "sites": [["Cd", "2a", 0, 0, 0], ["Cd", "4b", 0.0722, 0.3716, 0.2532], ["Cd", "4b", 0.1982, 0.1755, 0.6018], ["B", "2a", 0.332, 0, 0.6603], ["B", "4b", 0.3796, 0.3012, 0.0217], ["O", "2a", 0.1619, 0, 0.564], ["O", "4b", 0.0181, 0.1479, 0.0365], ["O", "4b", 0.2271, 0.3202, 0.8112], ["O", "4b", 0.3892, 0.2278, 0.2287], ["O", "4b", 0.4101, 0.076, 0.7047], ["Cl", "2a", 0.7615, 0, 0.3975]], "relaxed_in": "r²SCAN", "starting_structure": "a measured one from the Crystallography Open Database"}, "values": {"refractive_index_at_long_wavelengths": 1.84, "electronic_permittivity": 3.38, "refractive_index_at_589_nm": 1.87, "refractive_index_at_589_nm_by_polarisation": {"at 13° from c": 1.83, "along b": 1.87, "at 22° from a": 1.9}, "birefringence_at_long_wavelengths": 0.064, "birefringence_at_589_nm": 0.07, "abbe_number": 41, "onset_of_direct_absorption_at_1_per_μm_eV": 4.6, "onset_above_band_gap_eV": 1.08, "onset_of_direct_absorption_at_10_per_μm_eV": 5.61, "direct_absorption_at_589_nm_per_μm": 0, "efficiency_of_an_ideal_solar_cell_0.5_μm_thick_by_direct_absorption_percent": 0.0}, "ground_state": {"method": "r²SCAN", "program": "dft", "energy_above_hull_meV_per_atom": 4, "magnetic_order": "none"}, "notes_on_the_results": {"notes": ["Every transition is moved up by 1.10 eV, which makes the least direct gap 3.63 eV, as in HSE06. The band gap in HSE06 is 3.52 eV, and without phonons nothing is absorbed between the two.", "The transition across r²SCAN's least direct gap, at Γ, is weak: its Kane energy 2|p|²/m is 0.02 eV, as a mean over polarisations. The first transition at that point whose mean Kane energy is 1 eV or more lies 1.20 eV higher.", "Direct absorption that is under 1 per μm, but can still matter in a thick piece, begins at the least direct gap of 3.63 eV.", "Some polarisation reaches 1 per μm at 4.44 eV, and at 4.82 eV all of them do, a spread of 0.38 eV. The first polarisation lies along b and the last at 26° from c, 90° apart.", "Up to 11 eV, the mean ε₂, smoothed, has a peak of 4.0 at 9.6 eV."]}, "run_times": {"this_property": ["HSE06 single point with band energies (18 atoms, 48 k-points, bands at 2 k-points): 53 s on 16 vCPUs (AMD EPYC).", "r²SCAN single point with independent-particle optics, 2 runs (18 atoms, 81 k-points): 34 s (1 k-point for the optics, 28 empty bands) and 9.2 min (51 empty bands) on 4 vCPUs (AMD EPYC).", "Together these used 53 vCPU-minutes."]}}